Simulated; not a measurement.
{"formula": "Rb3PaF8", "space_group": "I4/mmm", "property": "electric field gradients and quadrupole couplings", "method": {"name": "r²SCAN", "program": "dft", "known_error": "In our tests on 74 crystals, 83 quadrupole couplings of various elements lay typically 10% from the measured ones, and within 25% four times in five, though small ones can be far off."}, "notes": ["The gradients are for atoms at rest. Vzz is the tensor's principal value of largest size. A coupling is the size of eQVzz/h, for the isotope's tabulated quadrupole moment Q (Stone, IAEA, INDC(NDS)-0833, 2021). A site's number counts its element's sites in the structure's order. The gradients are calculated with harder PAW data than usual, which can change the gradients at elements other than Pa by about a tenth.", "Spin–orbit coupling is left out, which can move the gradients at and beside Pa. In our tests it moved some heavy elements' by next to nothing, and Bi's in Bi₂Se₃ by over half.", "The remaining notes are on the crystal's structure and ground state.", "Few compounds of Pa have been made, so a missing competing phase is likelier than usual.", "Where empty 5f levels set the gap, that in r²SCAN can be far narrower than a hybrid functional's, and we haven't tested it against measurement.", "With spin–orbit coupling a gap in r²SCAN is usually too narrow, so it needn't be nearer the real one than the gap without."], "structure": {"cell": {"a": 6.176, "c": 12.193}, "sites": [["Rb", "2a", 0, 0, 0], ["Rb", "4d", 0, 0.5, 0.25], ["Pa", "2b", 0, 0, 0.5], ["F", "16m", 0.2071, 0.2071, 0.3949]], "relaxed_in": "r²SCAN", "starting_structure": "a calculated one from the Alexandria database"}, "values": {"sites": {"Rb1": {"Vzz_1e21_V_per_m2": 6.0, "asymmetry": 0.0, "isotope": "87Rb", "quadrupole_coupling_size_MHz": 19.4, "highest_NQR_line_MHz": 9.69}, "Rb2": {"Vzz_1e21_V_per_m2": -2.7, "asymmetry": 0.0, "isotope": "87Rb", "quadrupole_coupling_size_MHz": 8.7, "highest_NQR_line_MHz": 4.35}, "Pa": {"Vzz_1e21_V_per_m2": 0.083, "asymmetry": 0.0, "Vzz_axis": "along c"}, "F": {"Vzz_1e21_V_per_m2": 5.05, "asymmetry": 0.04}}}, "ground_state": {"method": "r²SCAN", "program": "dft", "energy_above_hull_meV_per_atom": 0, "magnetic_order": "none"}, "run_times": {"this_property": ["r²SCAN single point with electric field gradients (12 atoms, 200 k-points, 800 eV cutoff): 55 s on 4 vCPUs (Intel Xeon)."]}}